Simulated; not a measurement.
{"formula": "Li3ErSc2Se6", "space_group": "C2/m", "property": "effective masses", "method": {"name": "r²SCAN without spin–orbit coupling or phonons, as the bare bands' conductivity masses, averaged over each edge's carriers at 300 K", "program": "Our DFT code and BoltzTraP2 26.3.1", "known_error": "We have no test with 4f electrons in the core, and in our tests against HSE06 with spin–orbit coupling, r²SCAN's mean masses were 8% off for the electrons of 12 semiconductors and 13% off for the holes of nine, which were mostly too light."}, "notes": ["A carrier's mass is the harmonic mean over directions.", "The distance to the next band is the least at one k-point, among the states within 0.1 eV of the edge.", "Real 4f levels, which are left out, can lie within the gap, and then take the place of a band edge.", "Spin–orbit coupling splits a degenerate valence top, and can make the holes' density-of-states mass lighter.", "Coordinates of k are in the reciprocal axes of the conventional cell.", "The remaining notes are on the crystal's structure and ground state.", "Er is calculated as trivalent, with its 4f electrons held in the core, so their moment and levels are left out. Its PAW file is pslibrary's, regenerated with an added f projector that was set by agreement with VASP.", "The gap in r²SCAN is typically 20 to 30% too narrow, by our tests."], "caution": "Some of these results are doubtful; see the notes after them.", "structure": {"cell": {"a": 6.78, "b": 11.745, "c": 6.81, "beta": 109.38}, "sites": [["Li", "2a", 0, 0, 0], ["Li", "4g", 0, 0.3327, 0], ["Er", "2d", 0, 0.5, 0.5], ["Sc", "4h", 0, 0.1667, 0.5], ["Se", "4i", 0.2384, 0, 0.7447], ["Se", "8j", 0.2472, 0.1716, 0.2566]], "relaxed_in": "r²SCAN", "starting_structure": "a calculated one from the Alexandria database"}, "values": {"electron_mass_mₑ": 0.58, "electron_masses_by_direction_mₑ": {"along b": 0.5, "at 7° from a": 0.54, "at 7° from the normal to the ab plane": 0.79}, "electron_density_of_states_mass_mₑ": 1.4, "effective_density_of_conduction_states_at_300_K_per_cm3": 3.9e+19, "conduction_bottom_at": "zone-boundary point k = (0, 1, 0)", "distance_to_the_next_conduction_band_eV": 0.3, "hole_mass_mₑ": 0.77, "hole_masses_by_direction_mₑ": {"along b": 0.68, "at 2° from a": 0.7, "at 2° from the normal to the ab plane": 1.0}, "hole_density_of_states_mass_mₑ": 1.9, "effective_density_of_valence_states_at_300_K_per_cm3": 6.4e+19, "valence_top_at": "Γ", "distance_to_the_next_valence_band_eV": 0.0}, "ground_state": {"method": "r²SCAN", "program": "our DFT code", "energy_above_hull_meV_per_atom": 4, "magnetic_order_without_4f_moments": "none"}, "notes_on_the_results": {"notes": ["Two bands meet at the valence top, to within 5 meV.", "A check of the slopes at some points suggests that the interpolation makes the holes about 12% too heavy."]}, "run_times": {"this_property": ["Our DFT code, r²SCAN single point with band energies, 5 runs (12 atoms, 36 k-points): from 9 s (bands at 68 k-points) to 24 s (bands at 263 k-points) on 16 vCPUs (Intel Xeon), summing to 87 s.", "BoltzTraP2, band interpolation and Boltzmann transport (12 atoms, 6 bands, 583 irreducible k-points): 6 s on 4 vCPUs (Intel Xeon).", "Together these used 24 vCPU-minutes."]}}